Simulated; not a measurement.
{"formula": "BeZnSn2As4", "space_group": "I-4", "property": "point defect", "of": {"defect": "Zn on Sn's site", "site": ["Sn", "2b", 0, 0, 0.5]}, "method": {"name": "r²SCAN supercell at one k-point, searched from several starting structures in PBEsol, corrected for its size, and set against HSE06's band edges", "program": "VASP 6.6.1, with our DFT code for the band edges and the permittivity, and pydefect 0.10.1 for the correction", "known_error": "This sort of defect wasn't checked systematically, but donors' levels deeper than 0.1 eV were 0.4 eV from measured ones on average, and anion vacancies' 0.6 eV; formation energies were 0.5 eV off for Schottky and Frenkel pairs, nearly all in halides, and a like calculation of neutral oxygen vacancies was 0.8 eV off."}, "notes": ["Charges from 0 to −2 were calculated, in a supercell of 48 atoms whose images lie 10.7 Å apart. There, at one mean-value k-point, away from Γ, VASP relaxed nine defect structures with PBEsol, and then, with r²SCAN, the best at each charge that the defect held. A relaxation stops, often at its first step in the second functional, once it is predicted to gain under 4 meV more in the first or 8 meV in the second, and that gain is counted. One that runs out of steps may have up to 50 meV left. The size correction (after Kumagai and Oba) uses a static permittivity of 14.3 to 14.4 by axis. Of two sites it is on the one that is lowest at a charge of −2, by 0.08 eV in PBEsol. Its other charges were started only there, and on another site its levels may differ.", "Only the nearest neighbours are listed, so longer bonds may be left out.", "The remaining notes are on the crystal's structure and ground state.", "With spin–orbit coupling a gap in r²SCAN is usually too narrow, so it needn't be nearer the real one than the gap without."], "values": {"host_band_gap_eV": 1.15, "stable_charges": [0, -1, -2], "further_charges_may_be_stable": true, "transition_levels": [{"charges": "0/-1", "above_valence_band_eV": 0.03, "below_conduction_band_eV": 1.12, "kind": "shallow acceptor"}, {"charges": "-1/-2", "above_valence_band_eV": 0.1, "below_conduction_band_eV": 1.05, "kind": "shallow acceptor"}], "formation_energy_with_fermi_level_at_valence_band_top_eV": {"0": 1.25, "-1": 1.27, "-2": 1.37}, "formation_energy_with_fermi_level_in_mid_gap_eV": 0.22, "growth_for_these_energies": {"favours_the_defect": "most", "chemical_potentials_from_elements_at_0_K_eV": {"Zn": -0.18, "Sn": -0.29}, "in_equilibrium_with": ["the phases into which the crystal would decompose, in its place", "solid BeSnAs₂ from the Materials Project", "solid ZnSnAs₂ from the Materials Project", "solid BeAs₂ (structure by analogy)", "solid Zn₃As₂ from the Materials Project"]}, "opposite_growth": {"chemical_potentials_from_elements_at_0_K_eV": {"Zn": -0.74, "Sn": 0.0}, "in_equilibrium_with": ["the phases into which the crystal would decompose, in its place", "solid ZnSnAs₂ from the Materials Project", "solid SnAs (structure by analogy)"], "adds_to_formation_energy_eV": 0.85}}, "structure": {"cell": {"a": 5.73, "c": 11.554}, "sites": [["Be", "2a", 0, 0, 0], ["Zn", "2c", 0, 0.5, 0.25], ["Sn", "2b", 0, 0, 0.5], ["Sn", "2d", 0, 0.5, 0.75], ["As", "8g", 0.2119, 0.2362, 0.1197]], "relaxed_in": "r²SCAN", "starting_structure": "a calculated one from the Open Quantum Materials Database"}, "ground_state": {"method": "r²SCAN", "program": "our DFT code", "energy_above_hull_meV_per_atom": 5, "magnetic_order": "none"}, "notes_on_the_results": {"notes": ["Aligned by the mean electrostatic potential, HSE06's valence-band top lies 0.19 eV below r²SCAN's, and its conduction-band bottom 0.17 eV above r²SCAN's, whose gap is 0.79 eV with the supercell's settings. These values leave out spin–orbit coupling, which narrows the ground state's gap by 0.11 eV. Unless it is said below, a deep level stays put while those edges move, so its depth changes by that edge's shift.", "The level (0/−1) is shallow: no deeper state of its hole was found by a search that began in PBEsol, and a hydrogen-like model with a calculated band mass of 0.39 free-electron masses binds it by roughly 0.026 eV. The level (−1/−2) is shallow: no deeper state of its hole was found by a search that began in PBEsol, and a hydrogen-like model with a calculated band mass of 0.39 free-electron masses binds it by roughly 0.1 eV.", "At a charge of −2, it has 4 As at 2.47 Å, where Sn had 4 As at 2.63 Å.", "These energies put the crystal 5 meV per atom above its competing phases of other formulas, which is within the functional's error, so it is taken as level with them, which narrows the chemical potentials' range or fixes them.", "No run was made at a positive charge, since the search stops where PBEsol shows no level of the defect's own for more holes, so such a state isn't ruled out.", "With the Fermi level less than 0.46 eV below the conduction-band bottom its energy is below zero, so it would form until it had pushed the Fermi level back.", "The remaining notes are on the crystal's structure and ground state.", "At its size, the gap in r²SCAN is typically 20 to 40% too narrow, by our tests, and can be under half the real one."]}, "run_times": {"this_property": ["Our DFT code, r²SCAN single point (8 atoms, 4×4×4 k-mesh): 10 s on 4 vCPUs (Intel Xeon Platinum 8488C).", "Our DFT code, HSE06 single point with band energies (8 atoms, 75 k-points, bands at 2 k-points): 56 s on 16 vCPUs (AMD EPYC).", "Our DFT code, r²SCAN single point with band energies (8 atoms, 5×5×5 k-mesh, bands at 4 k-points): 11 s on 4 vCPUs (Intel Xeon Platinum 8488C).", "Our DFT code, r²SCAN DFPT Γ-point phonons, permittivity and Born charges with their ground state (8 atoms, 200 k-points, further k-points of its own for the field's response): 5.3 min on 4 vCPUs (Intel Xeon 6975P-C).", "pydefect, finite-size charge corrections, 8 runs: 2 s each on 4 vCPUs, summing to 16 s.", "Its runs, timed or not, include those on the perfect crystal, and any on an element, but not those behind its hull of competing phases."]}}